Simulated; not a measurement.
{"formula": "K2Te2O5", "space_group": "P2_1/c", "property": "elastic stiffness", "method": {"name": "r²SCAN, from the stresses under strains of about 1% with the atoms relaxed, at 0 K", "program": "dft", "known_error": "In our tests of r²SCAN on semiconductors and insulators without moments, the bulk modulus was typically 6% from the measured one (167 crystals), and the shear modulus 4%, mostly too high (57)."}, "notes": ["The constants are the independent ones, in Voigt's notation, with x along a and y in the plane of a and b.", "The first three moduli are a polycrystal's, as Hill's means of Reuss's and Voigt's bounds, and they give the sound speeds and the Debye temperature. The hydrostatic bulk modulus is a single crystal's, in the limit of zero pressure. The minimum conductivity is Cahill's estimate of what vibrations alone would carry in the same solid fully disordered, at high temperature, and isn't the crystal's.", "An elastically stable crystal can still have unstable vibrations.", "The values leave out spin–orbit coupling.", "The remaining notes are on the crystal's structure and ground state.", "The gap in r²SCAN is typically 20 to 30% too narrow, by our tests."], "values": {"bulk_modulus_GPa": 31.8, "shear_modulus_GPa": 17.4, "young_modulus_GPa": 44.2, "poisson_ratio": 0.27, "elastically_stable": true, "elastic_constants_GPa": {"C11": 64.8, "C12": 16.9, "C13": 17.2, "C22": 52.8, "C23": 21.6, "C33": 58.4, "C44": 22.2, "C55": 14.3, "C66": 12.8, "C15": 1.4, "C25": 0.6, "C35": 1.9, "C46": -0.5}, "density_g_per_cm3": 4.24, "hydrostatic_bulk_modulus_GPa": 31.7, "bulk_modulus_bounds_GPa": [31.7, 31.9], "shear_modulus_bounds_GPa": [16.9, 17.9], "universal_anisotropy_index": 0.29, "bulk_over_shear_modulus": 1.83, "young_moduli_along_x_y_z_GPa": [57.2, 42.9, 47.6], "linear_compressibilities_along_x_y_z_per_TPa": [9.78, 11.8, 9.99], "longitudinal_sound_speed_km_per_s": 3.6, "transverse_sound_speed_km_per_s": 2.03, "mean_sound_speed_km_per_s": 2.25, "debye_temperature_K": 256, "minimum_lattice_thermal_conductivity_W_per_m_K": 0.62}, "structure": {"cell": {"a": 7.749, "b": 15.253, "c": 5.489, "beta": 94.09}, "sites": [["K", "4e", 0.1188, 0.1814, 0.2363], ["K", "4e", 0.3726, 0.0675, 0.7667], ["Te", "4e", 0.1204, 0.5627, 0.7515], ["Te", "4e", 0.4165, 0.6835, 0.1956], ["O", "4e", 0.0519, 0.146, 0.7264], ["O", "4e", 0.1439, 0.5614, 0.4169], ["O", "4e", 0.3173, 0.6358, 0.8382], ["O", "4e", 0.4335, 0.0904, 0.267], ["O", "4e", 0.4445, 0.2448, 1.0019]], "relaxed_in": "r²SCAN", "starting_structure": "a calculated one from the Materials Project"}, "ground_state": {"method": "r²SCAN", "program": "dft", "energy_above_hull_meV_per_atom": 0, "magnetic_order": "none"}, "run_times": {"this_property": ["r²SCAN relaxation in a fixed cell for the elastic constants, 2 runs (36 atoms, 30 k-points): 46 s (7 steps) and 2.8 min (6 steps) on 16 vCPUs.", "r²SCAN relaxation in a fixed cell for the elastic constants, 5 runs (36 atoms, 30 k-points): from 1.7 min to 5.6 min (both of those: 7 steps) on 4 vCPUs, summing to 15 min.", "r²SCAN relaxation in a fixed cell for the elastic constants, 2 runs (36 atoms, 30 k-points): 4 s (4 steps) and 5 s (7 steps) on one H100 GPU.", "Together these used 2.0 vCPU-hours and 8 s of an H100."]}}